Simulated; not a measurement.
{"title": "On bare β-Ga₂O₃(010), TiF₄ converts the oxide: one Ga atom leaves with F ligands, and the rest of the reagent stays", "sort": "conversion", "process": "A model of a step in thermal atomic layer etching. Materials and reagents are varied systematically, so this pair needn't be a known or workable etch.", "surface": "bare β-Ga₂O₃(010). The reacting atom is one of the top Ga atoms, chosen for its low coordination. It starts with 3 O as neighbours.", "notation": "Each energy is that of its equation's right side less the left, so it's negative where energy is released. What isn't in square brackets is a gas.", "series": [{"series": "On oxides, TiF₄ converts the oxide: a metal atom leaves with F ligands, and the rest of the reagent stays", "what_changes": "the surface", "here": "bare β-Ga₂O₃(010)"}, {"series": "On bare β-Ga₂O₃(010), a reagent converts the oxide: one Ga atom leaves with F ligands, and the rest of the reagent stays", "what_changes": "the reagent", "here": "TiF₄"}], "method": {"slab": "The slab was cut from the bulk crystal, with 6 planes, of which the lowest 2 are held. Its back is bare and relaxed. For this record DFT relaxed all but the 40 held atoms of the slab's 120 (Ga₄₈O₇₂), in a periodic cell of 11.59 by 12.21 Å at 104° (1.37 nm²) that is 27.5 Å high.", "dft": "Plane-wave PAW DFT in our DFT code, with a cutoff of 570 eV (around which the plane waves fade out), the Γ point alone, Gaussian smearing of 0.02 eV and a dipole correction. Each gas is one molecule in a box, at the same cutoff. Structures were converged on r²SCAN+rVV10's own forces, to 0.03 eV/Å unless a doubt says otherwise, by our optimiser, in which a learned potential only chooses the next point. Each energy is then a single point with a search for lower electronic states, magnetic ones included. The values in HSE06-D3(BJ), rev-vdW-DF2, RPBE and ωB97M-V are such single points on r²SCAN+rVV10's structures, and not those methods' own minima or saddles. RPBE has no dispersion term, so can put a state that dispersion binds, as it does a large adsorbed molecule, far too high.", "search": "Each changed surface was searched with the potential PET-MAD-S 1.6, learned from r²SCAN without spin, with D3(BJ) added, in 432 relaxations from random starts, short hot dynamics, ligands placed anew and hops of anions. Only forms in which every ligand is whole and bonded to some metal atom or the new centre, and no other metal atom has moved by over 1.6 Å, were counted. Those counts include a deeper search, from new starts and with more moves of anions, for the surface with 1 Ti in place of its Ga atom, and 1 F adsorbed. Molecules' shapes and spins were searched with the learned potential OrbMol-v2. DFT relaxed the lowest one or few of each, and its own lowest is given. A lower form may exist."}, "known_errors": ["This sort of step hasn't been checked against measurements on surfaces.", "A search with twice the effort and another seed led DFT to a form of one of the changed surfaces over 0.1 eV lower in 11 of 46 repeated cases (by up to 1.33 eV). Those repeats were made without any deeper search. On halides, slabs with 1.5 to 2.1 times the atoms changed 12 cases' energies by 0.076 eV on average (2.1% of their mean size), and by at most 0.22. VASP, on the same structures and where it found the same total moments, changed 26 cases' energies by 0.035 eV on average (1.3% of their mean size), and by at most 0.18. A finer k-mesh changed 24 cases' energies by 0.007 eV on average (0.2% of their mean size), and by at most 0.08.", "With two or more ligands on the atom, one search alone can miss a far lower form. ", "Molecules and crystals passed our check of the changes between like cases, against measured or tabulated enthalpies, which include the vibrations that these energies lack. r²SCAN+rVV10's mean errors, with their shares of the enthalpies' mean size, were 0.17 eV (5%) for 19 sublimations of halides, 0.10 eV (9%) for 13 gaseous dimers and adducts, 0.31 eV (33%) for 9 gas reactions that each exchange two to four F for Cl (half of it from InF₃ alone) and 0.33 eV (35%) for 4 reactions that form gaseous acetylacetonates. In the first two groups its values mostly lie above the enthalpies. On r²SCAN+rVV10's structures the four shares were 4, 8, 50 and 52% in HSE06-D3(BJ); 11, 10, 39 and 46% in rev-vdW-DF2; 43, 42, 41 and 53% in RPBE; 4, 5, 35 and 24% in ωB97M-V.", "Energies are electronic ones, extrapolated to no smearing, with no zero-point, thermal or entropy terms and no spin–orbit coupling. They hold for this slab and coverage, and the slab's size wasn't varied for this case.", "These are differences between minima. No barrier was calculated, nor any decomposition of the ligands, and each gas is the one written molecule, though some would condense or form larger ones.", "A conversion counts from the free reagent and the bare surface, so it includes the binding of all that stays. The merely adsorbed reagent may lie far lower, so a negative value doesn't show that the oxide is etched."], "values": [{"quantity": "energy of the conversion", "definition": "[the starting surface] + TiF₄ → [the surface with 1 Ti in place of its Ga atom, and 1 F adsorbed] + GaF₃", "eV": {"r²SCAN+rVV10": 0.06, "HSE06-D3(BJ)": -0.07, "rev-vdW-DF2": 0.17, "RPBE": 0.28, "ωB97M-V": -0.03}, "agreement": "The 4 methods with dispersion disagree on the sign, and span 0.24 eV. RPBE, without dispersion, has the same sign as r²SCAN+rVV10."}], "states": {"about": "All of these are r²SCAN+rVV10's, unless a key names another method. An atom's number is its place in the cell, and a bonded neighbour is any atom within about 1.3 times the sum of the covalent radii. A slab's gap and edges are those of the whole thin slab at its k-points, surface states and underside included, so they aren't the material's own. Where a molecule has no bound empty level, its LUMO is a state of its box. The dipole is the whole cell's, and is positive where its positive end is on top. Numbers differ from state to state. Positions are those of the reacting atom, its ligands and their bonded neighbours, or of the atoms around a vacancy, with the vacuum along +z.", "each": [{"state": "the starting surface", "formula": "Ga₄₈O₇₂", "bonded_neighbours_Å": {"Ga104": "O111 1.73, O116 1.79, O98 1.83"}, "bonds_that_tie_it_to_the_surface_Å": {"Ga104": [1.73, 1.79, 1.83]}, "bader_charges_e": {"Ga104": 1.85}, "gap_eV": {"r²SCAN+rVV10": 1.92, "HSE06-D3(BJ)": 3.11}, "band_edges_from_the_vacuum_eV": {"r²SCAN+rVV10": {"highest_filled": -6.41, "lowest_empty": -4.48}, "HSE06-D3(BJ)": {"highest_filled": -7.19, "lowest_empty": -4.08}}, "dipole_e_Å": 0.0, "positions_Å": "O98 4.44 11.78 12.22; Ga104 4.29 10.41 13.43; O111 2.68 9.92 13.80; O116 5.84 9.57 13.76"}, {"state": "TiF₄", "formula": "TiF₄", "bonded_neighbours_Å": {"Ti1": "F4 1.75, F5 1.75, F3 1.75, F2 1.75"}, "bader_charges_e": {"Ti1": 2.42, "F5": -0.61}}, {"state": "the surface with 1 Ti in place of its Ga atom, and 1 F adsorbed", "formula": "Ga₄₇TiO₇₂F", "other_starts_relaxed_by_dft_lie_higher_by_eV": [0.0, 0.11, 0.16], "bonded_neighbours_Å": {"Ti120": "O110 1.74, O98 1.81, O115 1.83, F121 2.01"}, "bonds_that_tie_it_to_the_surface_Å": {"Ti120": [1.74, 1.81, 1.83]}, "ligands'_bonds_to_metal_atoms_Å": ["F: F121–Ga102 1.94, F121–Ti120 2.01"], "bader_charges_e": {"Ti120": 2.28, "F121": -0.75}, "gap_eV": {"r²SCAN+rVV10": 1.97, "HSE06-D3(BJ)": 3.16}, "band_edges_from_the_vacuum_eV": {"r²SCAN+rVV10": {"highest_filled": -6.31, "lowest_empty": -4.33}, "HSE06-D3(BJ)": {"highest_filled": -7.08, "lowest_empty": -3.92}}, "dipole_e_Å": 0.08, "positions_Å": "O98 4.48 11.80 12.16; Ga102 7.06 13.00 13.74; O110 2.90 10.20 13.77; O115 5.66 9.62 13.63; Ti120 4.45 10.99 13.78; F121 5.86 11.95 14.84"}, {"state": "GaF₃", "formula": "GaF₃", "bonded_neighbours_Å": {"Ga1": "F4 1.72, F2 1.72, F3 1.72"}, "bader_charges_e": {"Ga1": 2.07, "F2": -0.69, "F3": -0.69, "F4": -0.69}, "homo_lumo_gap_eV": {"r²SCAN+rVV10": 7.08, "HSE06-D3(BJ)": 8.57}, "positions_Å": "Ga1 8.19 8.11 8.07; F2 9.03 8.33 6.59; F3 6.98 6.89 8.19; F4 8.55 9.10 9.42"}]}, "run_times": ["r²SCAN+rVV10 relaxation in our DFT code, with the learned potential PET-MAD choosing the steps, 5 runs (120 to 121 atoms): 55 to 149 s each on 16 vCPUs (AMD EPYC, Intel Xeon).", "r²SCAN+rVV10 single point in our DFT code, with a search for lower electronic states, 5 runs (120 to 121 atoms): 66 to 310 s each on 16 vCPUs (AMD EPYC, Intel Xeon).", "search for low forms with the learned potential PET-MAD and D3(BJ), 4 runs (121 to 122 atoms): 1,298 to 3,178 s each on 16 vCPUs (AMD EPYC).", "search for low forms with the learned potential PET-MAD and D3(BJ) (120 atoms): 2,287 s on 32 vCPUs (AMD EPYC).", "rev-vdW-DF2 single point in our DFT code, with a search for lower electronic states, 2 runs (120 to 121 atoms): 42 to 61 s each on 16 vCPUs (AMD EPYC, Intel Xeon).", "RPBE single point in our DFT code, with a search for lower electronic states, 2 runs (120 to 121 atoms): 30 to 45 s each on 16 vCPUs (AMD EPYC).", "HSE06-D3(BJ) single point in our DFT code, with a search for lower electronic states (120 atoms): 12 s on one H200.", "ωB97M-V single point in our DFT code, with a search for lower electronic states (120 atoms): 27 s on one H200.", "search for a molecule's low forms with the learned potential OrbMol-v2, 2 runs (4 to 5 atoms): 13 to 16 s each on 8 vCPUs (AMD EPYC, Intel Xeon).", "r²SCAN+rVV10 relaxation of a molecule in our DFT code, with the learned potential OrbMol-v2 choosing the steps, 2 runs (4 to 5 atoms): 16 to 35 s each on 16 vCPUs (AMD EPYC).", "r²SCAN+rVV10 single point of a molecule in our DFT code, with a search for lower electronic states, 2 runs (4 to 5 atoms): 29 to 60 s each on 8 vCPUs (AMD EPYC).", "rev-vdW-DF2 single point of a molecule in our DFT code, with a search for lower electronic states, 2 runs (4 to 5 atoms): 20 to 32 s each on 8 vCPUs (AMD EPYC).", "RPBE single point of a molecule in our DFT code, with a search for lower electronic states, 2 runs (4 to 5 atoms): 10 to 19 s each on 8 vCPUs (AMD EPYC).", "HSE06-D3(BJ) single point of a molecule in our DFT code, with a search for lower electronic states (5 atoms): 11 s on one H200.", "ωB97M-V single point of a molecule in our DFT code, with a search for lower electronic states (5 atoms): 10 s on one H200.", "HSE06-D3(BJ) single point in our DFT code, with a search for lower electronic states (121 atoms): 366 s on 16 vCPUs (Intel Xeon).", "ωB97M-V single point in our DFT code, with a search for lower electronic states (121 atoms): 2,086 s on 16 vCPUs (Intel Xeon).", "HSE06-D3(BJ) single point of a molecule in our DFT code, with a search for lower electronic states (4 atoms): 23 s on 8 vCPUs (AMD EPYC).", "ωB97M-V single point of a molecule in our DFT code, with a search for lower electronic states (4 atoms): 61 s on 8 vCPUs (AMD EPYC)."]}